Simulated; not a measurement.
{"formula": "KMgF3", "space_group": "Pm-3m", "property": "the elastic constants, and the bulk, shear and Young's moduli, in a hybrid", "method": {"name": "small strains in a hybrid, starting from the crystal as relaxed in PBE0", "program": "dft", "run_in": "PBE0", "as_run": ["The DFT code strained the relaxed crystal in PBE0. Its stresses are corrected for a coarse k-mesh by runs of r²SCAN."], "in_general": "The crystal is strained slightly along each independent direction, in the hybrid that relaxed it and its own magnetic order. Each cell's atoms are relaxed on a coarse k-mesh, and r²SCAN's change of stress on a fine one corrects for that, except in a magnetic or correlated insulator, or where a strain nearly closes r²SCAN's gap. The moduli are Hill's means at 0 K. The DFT code relaxes the crystal and each strained cell's atoms, and gives the stresses. Our own scripts combine them and fit the constants."}, "notes": ["The DFT code strained the relaxed crystal in PBE0. Its stresses are corrected for a coarse k-mesh by runs of r²SCAN."], "structure": {"cell": {"a": 4.004}, "sites": [["K", "1a", 0, 0, 0], ["Mg", "1b", 0.5, 0.5, 0.5], ["F", "3c", 0, 0.5, 0.5]], "relaxed_in": "PBE0", "starting_structure": "a measured one from the Crystallography Open Database"}, "values": {"bulk_modulus_in_GPa": 73, "shear_modulus_in_GPa": 48, "Young's_modulus_in_GPa": 117}, "notes_on_the_results": {"notes": ["Elastic constants in GPa (atoms relaxed under strains of about 1%): C₁₁ = 136, C₁₂ = 41.7, C₄₄ = 48.1.", "A polycrystal, by Hill's mean: bulk modulus 73.0 GPa, shear modulus 47.6 GPa, Young's modulus 117 GPa, Poisson's ratio 0.23.", "Held at the hybrid's lattice and not its own, and with its atoms relaxed, r²SCAN gives a bulk modulus of 72.3 GPa and a shear modulus of 49.0 GPa."]}, "run_times": {"this_calculation": ["r²SCAN relaxation in a fixed cell for the elastic constants, 3 runs (5 atoms, 7×7×7 k-mesh, 1 step): 2 to 5 s each on 4 vCPUs (AMD EPYC), summing to 11 s.", "PBE0 relaxation in a fixed cell for the elastic constants, 2 runs (5 atoms, 54 k-points, 1 step): 5 to 6 s each on 16 vCPUs (Intel Xeon).", "r²SCAN single point for the elastic constants, 4 runs (5 atoms): from 1 s (54 k-points) to 2 s (7×7×7 k-mesh) on 4 vCPUs (AMD EPYC), summing to 6 s.", "Together these used 4.1 vCPU-minutes."]}}